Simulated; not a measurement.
{"material": "amorphous Al₀.₉Ta₀.₁O₁.₆ on monolayer MoS₂", "family": "amorphous insulators on monolayer channels", "design": {"channel": "MoS2", "host": "Al", "guest": "Ta", "share": 0.1, "nitrogen": 0}, "what": "one periodic stack of amorphous Al₀.₉Ta₀.₁O₁.₆ and monolayer MoS₂, with two interfaces", "formula": "Al45Mo12Ta5H8O84S24", "method": "A stack is periodic, with one perfect trigonal prismatic sheet of 12 formula units between the two faces of a film of the insulator. The film was melted and quenched alone by the learned potential PET-MAD, with every mass set to 25 u, and four hydrogens on each face, which extra anions balance (two H₂O in an oxide). Restraints kept it within 21 Å, the anions apart, and each hydrogen on an anion near its face. That potential, with D3's dispersion, laid the sheet on the film and set the stack's height. Then r²SCAN+rVV10 relaxed its atoms for up to about eight steps at Γ, and r²SCAN at one other k-point lined up the sheet and the film's middle by the potentials at their atoms. The insulator's edges are medians over 6 cells of the glass alone, which PET-MAD quenched and r²SCAN relaxed. They are from PBE0 with 1/ε∞ of exact exchange, in one snapshot of PET-MAD's zero-point and 300 K vibrations. The sheet is cut from the 2H crystal, as r²SCAN+rVV10 relaxes that. Its edges are the free sheet's in HSE06, each moved as spin–orbit coupling moves r²SCAN's. The code is our DFT code, but for the crystal, the spin–orbit shifts and the glass's ε∞, which are VASP's.", "check_against_measurements": {"summary": "This method failed its check, against 20 barriers for holes by photoemission on MoS₂ and WS₂ of one or more layers. A change of insulator was 1.31 eV off (root mean square), where 0.5 was allowed and predicting no change gives 1.28. The values were 1.0 eV off, and the worst, one each of TiO₂ and ZnO, 2.5 eV. Three changes of channel on silica were 0.95 eV off, against 0.57. Six conduction edges by internal photoemission were from 0.4 eV too low to 1.4 eV too high. These figures are from before hydrogen was tethered to the anions in the melt. The channel's gap, which the barrier for electrons subtracts, is unchecked, as are the density, the permittivity and the bonds.", "properties": {}}, "caveats": ["The barriers rest on the dipoles of the film's faces, which the potential and the assumed amount of hydrogen set, and the standard errors leave that out. The potential feels no long-range field, and nothing keeps a film unpolarised. So a stack's barriers are for the film's middle, between faces whose own can differ by 2 eV. An insulator that is grown on a sheet may meet it quite differently, and its screening of the sheet's gap isn't included.", "A stack has a gap if r²SCAN gives it over 0.3 eV at its one k-point. The others are averaged in, and the mean is unsound if they are the majority.", "By our own rule, a cell is partly crystallised if its cations' strongest Bragg peak is over half a perfect crystal's. Glassy ones have 0.15 to 0.4 of it, and some lie between.", "The hybrid's gaps of these glasses can miss those of real films by about 2 eV either way. Silica's is 9.9 eV against a measured 8.9 (Afanas'ev and Stesmans, 2000).", "The quick quench leaves defects in some films, such as molecules of water, or silicon with under four anions."], "against_photoemission": "This very pair wasn't compared. In the check's Al₂O₃ on monolayer MoS₂, the insulator's conduction edge over the channel's valence edge is 0.31 eV above one group's measured value, and the barrier for holes is 0.61 eV below one group's measured value. In the check's Al₂O₃ on multilayer MoS₂, the barrier for holes is within 0.1 eV of the median of 2 series of measurements (whose values span 0.0 eV). This design may miss by another amount.", "this_stack": {"electron_barrier_ev": 2.349, "hole_barrier_ev": 2.719, "r2scan_gap_at_one_k_point_ev": 2.098}, "mean_of_all_stacks": {"electron_barrier_ev": 2.095, "hole_barrier_ev": 2.972, "percent_with_a_gap": 100.0}, "partly_crystallised": false, "strongest_bragg_peak_of_the_cations": 0.221, "closest_pair_across_without_hydrogen": {"atoms": "S–O", "angstrom": 2.98}, "hydrogens_on_no_anion": 0, "oxygens_with_two_or_more_hydrogens": 1, "quench_ps": 14.4, "structure_from_learned_potential": {"lattice_angstrom": [[11.0, 0.0, 0.0], [-5.5, 9.526, 0.0], [0.0, 0.0, 24.823]], "sites_fractional": [["Mo", 0.1688, 0.6611, 0.0641], ["S", 0.835, 0.3274, 0.0021], ["S", 0.8323, 0.3262, 0.1265], ["Mo", 0.3347, 0.9939, 0.0642], ["S", 0.0015, 0.6603, 0.0015], ["S", 0.0021, 0.6619, 0.1264], ["Mo", 0.1691, 0.1624, 0.0647], ["S", 0.8334, 0.8277, 0.0019], ["S", 0.8349, 0.8272, 0.127], ["Mo", 0.335, 0.4942, 0.0648], ["S", 0.0023, 0.1612, 0.0027], ["S", 0.0014, 0.1611, 0.1276], ["Mo", 0.5006, 0.8264, 0.0648], ["S", 0.1684, 0.4937, 0.002], ["S", 0.1682, 0.4956, 0.1271], ["Mo", 0.5008, 0.3276, 0.0647], ["S", 0.1685, 0.9952, 0.0014], ["S", 0.1673, 0.9948, 0.1261], ["Mo", 0.6675, 0.6604, 0.0646], ["S", 0.3355, 0.3284, 0.0021], ["S", 0.335, 0.3282, 0.1276], ["Mo", 0.8349, 0.9942, 0.0651], ["S", 0.5016, 0.6603, 0.0021], ["S", 0.5018, 0.6609, 0.1275], ["Mo", 0.6668, 0.161, 0.0646], ["S", 0.3355, 0.8275, 0.0015], ["S", 0.3345, 0.8276, 0.1268], ["Mo", 0.8342, 0.494, 0.0644], ["S", 0.5012, 0.1615, 0.0018], ["S", 0.5002, 0.1608, 0.1273], ["Mo", 0.001, 0.8274, 0.0637], ["S", 0.6672, 0.494, 0.0019], ["S", 0.6677, 0.4942, 0.1271], ["Mo", 0.0016, 0.3278, 0.0648], ["S", 0.6684, 0.995, 0.0034], ["S", 0.6672, 0.9944, 0.1274], ["O", 0.0618, 0.2706, 0.2557], ["O", 0.4969, 0.5353, 0.8049], ["Ta", 0.7728, 0.3792, 0.4905], ["O", 0.3419, 0.3293, 0.5576], ["Al", 0.8992, 0.7123, 0.5574], ["O", 0.2314, 0.2552, 0.6635], ["Al", 0.2228, 0.8944, 0.6962], ["Al", 0.3824, 0.762, 0.5014], ["O", 0.9644, 0.5212, 0.4912], ["O", 0.1123, 0.0603, 0.8328], ["Al", 0.91, 0.2714, 0.2661], ["O", 0.2768, 0.4771, 0.6086], ["O", 0.7332, 0.5393, 0.7259], ["O", 0.4888, 0.9678, 0.5072], ["Al", 0.3931, 0.2459, 0.5096], ["O", 0.7683, 0.538, 0.5267], ["O", 0.2828, 0.0608, 0.533], ["O", 0.7118, 0.2324, 0.6979], ["O", 0.6579, 0.1174, 0.8207], ["O", 0.7523, 0.1229, 0.26], ["O", 0.8398, 0.5881, 0.3117], ["O", 0.805, 0.7573, 0.4075], ["O", 0.7267, 0.3157, 0.8805], ["O", 0.6777, 0.9724, 0.6961], ["O", 0.5773, 0.8569, 0.3252], ["Ta", 0.2933, 0.6547, 0.6286], ["Al", 0.2335, 0.4057, 0.5385], ["O", 0.7635, 0.7697, 0.6983], ["Al", 0.2844, 0.1543, 0.7034], ["Al", 0.4379, 0.0424, 0.3635], ["O", 0.6033, 0.873, 0.8887], ["O", 0.0929, 0.3789, 0.7086], ["O", 0.5886, 0.1111, 0.6144], ["O", 0.5789, 0.5102, 0.3535], ["O", 0.1262, 0.6798, 0.2968], ["O", 0.4467, 0.0107, 0.288], ["O", 0.8969, 0.3637, 0.3271], ["Al", 0.406, 0.4624, 0.3379], ["O", 0.4779, 0.836, 0.7874], ["O", 0.9783, 0.0705, 0.7242], ["Ta", 0.2525, 0.1455, 0.3903], ["Al", 0.3883, 0.4039, 0.6268], ["Al", 0.283, 0.2138, 0.8392], ["O", 0.6193, 0.3323, 0.7817], ["Al", 0.7766, 0.2774, 0.3791], ["O", 0.7782, 0.2242, 0.5303], ["Al", 0.4587, 0.7742, 0.3754], ["O", 0.9822, 0.7999, 0.4917], ["Al", 0.0126, 0.6585, 0.6457], ["O", 0.0722, 0.7874, 0.5869], ["Ta", 0.7606, 0.5858, 0.3769], ["O", 0.925, 0.4932, 0.6911], ["Al", 0.3036, 0.7302, 0.82], ["O", 0.8971, 0.3955, 0.7915], ["O", 0.0041, 0.0014, 0.5891], ["O", 0.3647, 0.4527, 0.268], ["O", 0.3912, 0.7658, 0.5729], ["O", 0.7642, 0.7642, 0.5499], ["O", 0.3682, 0.6679, 0.8757], ["O", 0.925, 0.2233, 0.6406], ["Al", 0.1216, 0.9064, 0.8045], ["O", 0.729, 0.0017, 0.5849], ["Al", 0.1672, 0.7883, 0.3535], ["O", 0.4083, 0.1837, 0.3399], ["O", 0.3266, 0.2725, 0.7671], ["Al", 0.7392, 0.1101, 0.6461], ["Al", 0.0609, 0.2148, 0.6787], ["O", 0.2491, 0.2916, 0.3436], ["O", 0.7865, 0.9563, 0.7943], ["O", 0.0801, 0.5404, 0.6111], ["Al", 0.6821, 0.6038, 0.6577], ["O", 0.2088, 0.7394, 0.6702], ["Al", 0.962, 0.5339, 0.2959], ["O", 0.4957, 0.5034, 0.6897], ["Al", 0.0553, 0.6943, 0.467], ["Al", 0.5747, 0.218, 0.8382], ["Al", 0.5333, 0.1473, 0.6757], ["O", 0.208, 0.8886, 0.2329], ["O", 0.8504, 0.2634, 0.4384], ["O", 0.0261, 0.6889, 0.3979], ["Ta", 0.5146, 0.4225, 0.7539], ["Al", 0.9926, 0.4042, 0.6569], ["O", 0.2456, 0.0249, 0.6479], ["Al", 0.9749, 0.0745, 0.8003], ["Al", 0.8771, 0.7227, 0.7355], ["O", 0.9395, 0.8119, 0.7946], ["Al", 0.6244, 0.0651, 0.5514], ["O", 0.746, 0.4155, 0.412], ["O", 0.5701, 0.2822, 0.5048], ["O", 0.2218, 0.545, 0.7999], ["O", 0.2033, 0.8083, 0.82], ["O", 0.4299, 0.7131, 0.682], ["O", 0.223, 0.0069, 0.7484], ["Al", 0.211, 0.2691, 0.2696], ["O", 0.5509, 0.5424, 0.4748], ["O", 0.0674, 0.0287, 0.4135], ["Al", 0.4369, 0.5876, 0.4485], ["O", 0.2548, 0.1522, 0.2445], ["O", 0.4251, 0.9776, 0.7038], ["O", 0.9419, 0.4396, 0.234], ["Al", 0.8442, 0.9487, 0.5578], ["O", 0.0682, 0.2897, 0.5198], ["O", 0.4088, 0.1709, 0.8571], ["Al", 0.8363, 0.2508, 0.8426], ["O", 0.8467, 0.1537, 0.8973], ["Al", 0.9259, 0.8985, 0.4493], ["Al", 0.9101, 0.1947, 0.4898], ["O", 0.0291, 0.778, 0.6993], ["O", 0.4683, 0.2596, 0.687], ["O", 0.5641, 0.5328, 0.6001], ["O", 0.2358, 0.7861, 0.4846], ["Al", 0.3093, 0.0512, 0.279], ["O", 0.2736, 0.3506, 0.8687], ["O", 0.3225, 0.2697, 0.4489], ["O", 0.3594, 0.0577, 0.4275], ["Al", 0.1493, 0.9765, 0.587], ["Al", 0.3447, 0.5128, 0.8412], ["O", 0.8364, 0.627, 0.6243], ["O", 0.3874, 0.5812, 0.379], ["O", 0.3122, 0.5619, 0.4989], ["O", 0.9927, 0.2415, 0.8102], ["O", 0.6268, 0.1194, 0.3636], ["Al", 0.7977, 0.93, 0.7235], ["Al", 0.337, 0.9722, 0.4883], ["O", 0.8706, 0.0097, 0.4884], ["O", 0.4939, 0.7714, 0.4469], ["Al", 0.4967, 0.8705, 0.7166], ["Al", 0.6353, 0.5841, 0.5351], ["Al", 0.0615, 0.405, 0.7759], ["O", 0.3439, 0.8435, 0.3754], ["Al", 0.7824, 0.3939, 0.7372], ["Al", 0.6361, 0.9476, 0.8254], ["O", 0.1963, 0.9579, 0.3376], ["Al", 0.6101, 0.0168, 0.2988], ["H", 0.1772, 0.7974, 0.2539], ["H", 0.1244, 0.8859, 0.2197], ["H", 0.0134, 0.4798, 0.2067], ["H", 0.4131, 0.5136, 0.2384], ["H", 0.7575, 0.4063, 0.896], ["H", 0.6645, 0.9333, 0.9167], ["H", 0.4617, 0.7422, 0.8909], ["H", 0.9382, 0.1726, 0.9083]]}, "structure_after_r2scan": {"lattice_angstrom": [[11.0, 0.0, 0.0], [-5.5, 9.526, 0.0], [0.0, 0.0, 24.823]], "sites_fractional": [["Mo", 0.1608, 0.6512, 0.0636], ["S", 0.827, 0.317, 0.0016], ["S", 0.8253, 0.3155, 0.1267], ["Mo", 0.3271, 0.984, 0.0639], ["S", 0.9934, 0.6503, 0.0007], ["S", 0.9944, 0.6519, 0.1265], ["Mo", 0.1612, 0.1518, 0.064], ["S", 0.8263, 0.8179, 0.0011], ["S", 0.8277, 0.8171, 0.1272], ["Mo", 0.3272, 0.4839, 0.064], ["S", 0.9945, 0.1506, 0.002], ["S", 0.9945, 0.151, 0.1275], ["Mo", 0.4933, 0.8168, 0.0645], ["S", 0.16, 0.4832, 0.001], ["S", 0.1604, 0.4847, 0.1269], ["Mo", 0.4936, 0.3172, 0.0643], ["S", 0.1609, 0.985, 0.0006], ["S", 0.1599, 0.9851, 0.1257], ["Mo", 0.6606, 0.6506, 0.0643], ["S", 0.328, 0.3179, 0.0011], ["S", 0.3272, 0.3179, 0.1272], ["Mo", 0.8275, 0.9841, 0.0648], ["S", 0.494, 0.6504, 0.0014], ["S", 0.4937, 0.65, 0.1274], ["Mo", 0.6595, 0.1507, 0.0645], ["S", 0.328, 0.8178, 0.0008], ["S", 0.3268, 0.8173, 0.1268], ["Mo", 0.8271, 0.4838, 0.0642], ["S", 0.4939, 0.151, 0.0011], ["S", 0.4924, 0.1501, 0.1274], ["Mo", 0.9935, 0.8178, 0.0634], ["S", 0.6604, 0.4838, 0.0013], ["S", 0.6606, 0.4838, 0.1272], ["Mo", 0.9933, 0.317, 0.0644], ["S", 0.6609, 0.9849, 0.0032], ["S", 0.6598, 0.9837, 0.1277], ["O", 0.063, 0.276, 0.257], ["O", 0.4981, 0.5364, 0.8051], ["Ta", 0.7745, 0.3813, 0.4908], ["O", 0.3438, 0.332, 0.5576], ["Al", 0.9011, 0.7143, 0.5577], ["O", 0.2353, 0.2589, 0.664], ["Al", 0.2245, 0.8968, 0.6962], ["Al", 0.3838, 0.7642, 0.5016], ["O", 0.966, 0.5236, 0.4913], ["O", 0.1144, 0.0629, 0.8327], ["Al", 0.91, 0.2748, 0.2663], ["O", 0.2765, 0.4778, 0.6082], ["O", 0.7363, 0.541, 0.7262], ["O", 0.4907, 0.9705, 0.5077], ["Al", 0.3945, 0.248, 0.5098], ["O", 0.77, 0.541, 0.5264], ["O", 0.2841, 0.0631, 0.5331], ["O", 0.7144, 0.2341, 0.6981], ["O", 0.6607, 0.12, 0.8214], ["O", 0.7526, 0.1263, 0.2602], ["O", 0.8403, 0.5911, 0.3116], ["O", 0.8075, 0.7618, 0.4069], ["O", 0.7331, 0.3226, 0.8801], ["O", 0.6797, 0.9732, 0.696], ["O", 0.5786, 0.8606, 0.3252], ["Ta", 0.2949, 0.6564, 0.6286], ["Al", 0.2348, 0.4073, 0.5383], ["O", 0.7671, 0.7719, 0.6983], ["Al", 0.2868, 0.157, 0.704], ["Al", 0.4359, 0.0424, 0.3632], ["O", 0.606, 0.8744, 0.8885], ["O", 0.0965, 0.3822, 0.7083], ["O", 0.5905, 0.1134, 0.6147], ["O", 0.5812, 0.5113, 0.3543], ["O", 0.126, 0.6809, 0.2969], ["O", 0.4467, 0.0126, 0.2876], ["O", 0.897, 0.3664, 0.3275], ["Al", 0.409, 0.4649, 0.338], ["O", 0.4805, 0.8379, 0.7875], ["O", 0.9811, 0.0737, 0.7243], ["Ta", 0.2552, 0.1488, 0.3904], ["Al", 0.3903, 0.4077, 0.6268], ["Al", 0.2852, 0.2167, 0.8397], ["O", 0.6234, 0.3355, 0.7822], ["Al", 0.7758, 0.2792, 0.3792], ["O", 0.7818, 0.2278, 0.531], ["Al", 0.4602, 0.777, 0.3752], ["O", 0.9833, 0.8022, 0.4916], ["Al", 0.0149, 0.6607, 0.6459], ["O", 0.0736, 0.7905, 0.5871], ["Ta", 0.7637, 0.5894, 0.3773], ["O", 0.9285, 0.496, 0.6914], ["Al", 0.3063, 0.733, 0.8205], ["O", 0.9001, 0.3988, 0.7913], ["O", 0.0071, 0.0058, 0.5896], ["O", 0.3681, 0.4549, 0.2682], ["O", 0.394, 0.7676, 0.573], ["O", 0.7669, 0.7671, 0.5509], ["O", 0.3702, 0.6699, 0.8759], ["O", 0.9275, 0.2254, 0.6409], ["Al", 0.1234, 0.9087, 0.8048], ["O", 0.7313, 0.0045, 0.5851], ["Al", 0.1678, 0.7886, 0.3535], ["O", 0.4091, 0.1863, 0.3397], ["O", 0.3284, 0.2747, 0.7675], ["Al", 0.7418, 0.113, 0.6467], ["Al", 0.0641, 0.2176, 0.6786], ["O", 0.251, 0.2955, 0.344], ["O", 0.7894, 0.9592, 0.7942], ["O", 0.0816, 0.543, 0.6107], ["Al", 0.6843, 0.6057, 0.6575], ["O", 0.2108, 0.7422, 0.6697], ["Al", 0.9615, 0.5359, 0.296], ["O", 0.4999, 0.505, 0.6897], ["Al", 0.0567, 0.6968, 0.4672], ["Al", 0.5784, 0.2211, 0.8389], ["Al", 0.5352, 0.1486, 0.6762], ["O", 0.2064, 0.8918, 0.2329], ["O", 0.8481, 0.2625, 0.4385], ["O", 0.0263, 0.6905, 0.3981], ["Ta", 0.5175, 0.424, 0.7544], ["Al", 0.9949, 0.4067, 0.6567], ["O", 0.2492, 0.028, 0.648], ["Al", 0.9777, 0.0787, 0.8007], ["Al", 0.8794, 0.7238, 0.7359], ["O", 0.9413, 0.8118, 0.7952], ["Al", 0.6268, 0.0681, 0.5517], ["O", 0.7478, 0.418, 0.4124], ["O", 0.5716, 0.2842, 0.5054], ["O", 0.2244, 0.5484, 0.7997], ["O", 0.2072, 0.8125, 0.8206], ["O", 0.4307, 0.7133, 0.6822], ["O", 0.2239, 0.0087, 0.7483], ["Al", 0.2118, 0.2733, 0.2701], ["O", 0.5556, 0.5487, 0.4741], ["O", 0.0702, 0.0316, 0.4138], ["Al", 0.439, 0.591, 0.4482], ["O", 0.2529, 0.1541, 0.2454], ["O", 0.4271, 0.9785, 0.704], ["O", 0.9395, 0.441, 0.2341], ["Al", 0.8469, 0.9517, 0.5582], ["O", 0.0701, 0.2923, 0.5186], ["O", 0.4128, 0.1761, 0.8574], ["Al", 0.84, 0.2544, 0.8427], ["O", 0.8492, 0.1547, 0.8967], ["Al", 0.928, 0.9015, 0.4492], ["Al", 0.911, 0.1962, 0.4897], ["O", 0.0311, 0.7805, 0.6993], ["O", 0.471, 0.2608, 0.6889], ["O", 0.5656, 0.5362, 0.5997], ["O", 0.2372, 0.7885, 0.485], ["Al", 0.3104, 0.0548, 0.2789], ["O", 0.2745, 0.3528, 0.8687], ["O", 0.326, 0.2736, 0.449], ["O", 0.3612, 0.0603, 0.4278], ["Al", 0.1516, 0.9795, 0.5873], ["Al", 0.3461, 0.5151, 0.8412], ["O", 0.838, 0.6268, 0.6242], ["O", 0.3901, 0.5845, 0.3786], ["O", 0.3146, 0.5639, 0.4989], ["O", 0.9957, 0.2455, 0.8098], ["O", 0.6257, 0.1215, 0.3635], ["Al", 0.8008, 0.9322, 0.7235], ["Al", 0.339, 0.9748, 0.4887], ["O", 0.872, 0.0116, 0.4886], ["O", 0.4944, 0.7742, 0.4468], ["Al", 0.4988, 0.8714, 0.7167], ["Al", 0.6376, 0.5879, 0.5349], ["Al", 0.0644, 0.4087, 0.7755], ["O", 0.344, 0.8442, 0.3755], ["Al", 0.7852, 0.3964, 0.7373], ["Al", 0.6387, 0.9498, 0.8256], ["O", 0.2006, 0.9602, 0.3385], ["Al", 0.6104, 0.0201, 0.2989], ["H", 0.176, 0.8005, 0.253], ["H", 0.1225, 0.8907, 0.2207], ["H", 0.0095, 0.482, 0.2063], ["H", 0.4166, 0.5164, 0.2387], ["H", 0.7668, 0.4189, 0.8897], ["H", 0.6674, 0.9357, 0.9163], ["H", 0.4636, 0.7434, 0.8913], ["H", 0.9401, 0.1752, 0.9093]]}, "definitions": "The barrier for holes is the channel's valence edge less the insulator's, and that for electrons is the insulator's conduction edge less the channel's. By our own rule, the glass's valence edge passes over one filled level for every 20 anions, which in oxides usually puts it 0.2 to 0.7 eV under the highest, and with nitrogen can put it further. Its conduction edge passes over up to as many empty levels that are spread over fewer than ten atoms.", "run_times": ["r²SCAN and HSE06 on the channel in our DFT code, 2 runs (3 to 12 atoms): 8 to 30 s each on 16 vCPUs (AMD EPYC, Intel Xeon).", "melt, quench and vibrations of the glass with PET-MAD, 6 runs (120 atoms): 1,662 to 2,682 s each on 4 vCPUs (AMD EPYC).", "r²SCAN relaxation of the glass in our DFT code, 6 runs (120 atoms): 97 to 299 s each on 16 vCPUs (AMD EPYC, Intel Xeon).", "levels of the glass in our DFT code, once with HSE06 and twice with dielectric-dependent PBE0, 6 runs (120 atoms): 149 to 371 s each on 16 vCPUs (AMD EPYC, Intel Xeon).", "melt and quench of the film with PET-MAD, 16 runs (142 atoms): 1,902 to 4,614 s each on 4 vCPUs (AMD EPYC).", "relaxation of the sheet on the film with PET-MAD and D3, 16 runs (178 atoms): 431 to 839 s each on 4 vCPUs (AMD EPYC).", "r²SCAN+rVV10 relaxation of the stack in our DFT code, 16 runs (178 atoms): 46 to 203 s each on 16 vCPUs (AMD EPYC, Intel Xeon)."]}